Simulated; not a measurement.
{"formula": "Ba3Se2S", "space_group": "Immm", "property": "Seebeck coefficient against doping and temperature", "of": {"carriers": "holes"}, "method": {"name": "Boltzmann equation at a constant relaxation time, on HSE06's bands with spin–orbit coupling, as our own script fitted them to its levels and r²SCAN's", "program": "The DFT code and BoltzTraP2 26.3.1", "known_error": "In our only tests with gaps over 1 eV in r²SCAN, on three oxides and TiCoSb, whose gaps reach 2.2 eV, it fell short of all 14 measured coefficients, typically by a third."}, "notes": ["BoltzTraP2 interpolated the bands from 340 k-points that symmetry leaves distinct, and misses further points near the edges by about 1 meV.", "Each mass is that of one parabolic band with as many holes and the same conductivity or Seebeck coefficient.", "The values without an axis are for grains of all orientations side by side.", "While one sign of carrier conducts, the coefficient depends on how the relaxation time changes with energy, and not on its length. The second set of values has scattering in proportion to the density of states, which in doped crystals missed measurements by more, nearly always falling short, and sometimes had the wrong sign.", "Doping only moves the Fermi level in the static crystal's bands, which is crude at 10²¹ per cm³. Phonon drag and polarons are left out, and whether the crystal can be so doped or so heated isn't calculated.", "The remaining notes are on the crystal's structure and ground state.", "The gap in r²SCAN+rVV10 is typically 20 to 30% too narrow, by our tests."], "caution": "Some of these results are doubtful; see the notes after them.", "structure": {"cell": {"a": 4.618, "b": 6.543, "c": 13.868}, "sites": [["Ba", "2a", 0, 0, 0], ["Ba", "4i", 0, 0, 0.3387], ["Se", "4j", 0.5, 0, 0.1677], ["S", "2d", 0.5, 0, 0.5]], "relaxed_in": "r²SCAN+rVV10", "starting_structure": "a calculated one from the Alexandria database"}, "values": {"net_doping_per_cm3": [1e+18, 1e+19, 1e+20, 1e+21], "seebeck_coefficient_microvolt_per_K": {"300 K": [541, 347, 175, 80], "600 K": [674, 477, 287, 130], "900 K": [742, 544, 348, 169]}, "seebeck_coefficient_with_scattering_by_density_of_states_microvolt_per_K": {"300 K": [438, 248, 98, 19], "600 K": [564, 367, 182, 53], "900 K": [639, 441, 249, 89]}, "seebeck_coefficient_by_axis_microvolt_per_K": {"a": {"300 K": [538, 344, 172, 77], "600 K": [670, 472, 283, 132], "900 K": [741, 543, 348, 172]}, "b": {"300 K": [542, 348, 182, 86], "600 K": [686, 488, 299, 138], "900 K": [753, 555, 359, 178]}, "c": {"300 K": [544, 349, 171, 72], "600 K": [662, 465, 274, 115], "900 K": [724, 526, 330, 149]}}, "conductivity_over_relaxation_time_1e18_per_ohm_m_s": {"300 K": [0.034, 0.34, 3.3, 28], "600 K": [0.029, 0.29, 2.9, 25], "900 K": [0.025, 0.25, 2.4, 21]}, "conductivity_over_relaxation_time_by_axis_1e18_per_ohm_m_s": {"a": {"300 K": [0.033, 0.33, 3.2, 24], "600 K": [0.028, 0.27, 2.7, 22], "900 K": [0.023, 0.23, 2.2, 20]}, "b": {"300 K": [0.039, 0.39, 3.7, 36], "600 K": [0.036, 0.36, 3.5, 32], "900 K": [0.031, 0.31, 3.1, 29]}, "c": {"300 K": [0.031, 0.31, 3.0, 22], "600 K": [0.025, 0.25, 2.4, 19], "900 K": [0.02, 0.2, 1.9, 16]}}, "fermi_level_below_the_valence_band_top_eV": {"300 K": [-0.09, -0.02, 0.05, 0.19], "600 K": [-0.25, -0.13, 0.0, 0.16], "900 K": [-0.45, -0.27, -0.09, 0.12]}, "conductivity_mass_in_electron_masses": {"300 K": [0.82, 0.82, 0.85, 1.0], "600 K": [0.96, 0.96, 0.98, 1.1], "900 K": [1.1, 1.1, 1.2, 1.3]}, "seebeck_mass_in_electron_masses": {"300 K": [1.4, 1.5, 1.7, 2.8], "600 K": [2.0, 2.0, 2.1, 2.5], "900 K": [2.3, 2.3, 2.3, 2.4]}, "highest_power_factor_over_relaxation_time_1e10_W_per_m_K2_s": {"300 K": 18, "600 K": 42, "900 K": 61}, "doping_at_that_power_factor_per_cm3": {"300 K": 9e+20, "600 K": 9e+20, "900 K": 1e+21}, "seebeck_coefficient_at_that_power_factor_microvolt_per_K": {"300 K": 84, "600 K": 140, "900 K": 169}, "with_a_coefficient_of_at_least_100_microvolt_per_K": {"highest_power_factor_over_relaxation_time_1e10_W_per_m_K2_s": {"300 K": 16}, "doping_at_that_power_factor_per_cm3": {"300 K": 5e+20}, "seebeck_coefficient_at_that_power_factor_microvolt_per_K": {"300 K": 100}}, "gap_of_these_bands_eV": 2.74}, "ground_state": {"method": "r²SCAN+rVV10", "program": "dft", "energy_above_hull_meV_per_atom": 6, "magnetic_order": "none"}, "notes_on_the_results": {"notes": ["The bands are r²SCAN's, corrected by a fit to HSE06's own levels at 49 k-points. Near the edges the fit misses a point that is left out of it by about 3 meV, on average.", "The bands have a gap of 2.74 eV, against a gap of 2.28 eV in r²SCAN with spin–orbit coupling.", "Within 0.3 eV of their top, the valence bands have maxima at Γ (one valley), at Γ (one valley, 0.03 eV lower), at a point near k = (0.32, 0, 0.99) (2 valleys, 0.14 eV lower), at the zone-boundary point k = (0, 0, 1) (one valley, 0.19 eV lower) and further off at other points. Here k is in the reciprocal axes of the conventional cell. Valleys with a barrier of under 15 meV between them count as one.", "The highest power factor is sought among the dopings of 10¹⁷ to 10²¹ per cm³ that give the coefficient the carriers' own sign, and leave the Fermi level within 0.5 eV of the gap. At 900 K it is still rising at one of those limits. At 300 K its coefficient is under 100 μV/K in size, so the carriers' own conduction of heat would leave a poor thermoelectric."]}, "run_times": {"this_property": ["r²SCAN single point, 2 runs (6 atoms): 7 s (48 k-points) and 9 s (200 k-points) on 4 vCPUs (AMD EPYC).", "r²SCAN single point with band energies, 3 runs (6 atoms, 48 k-points): from 8 s (bands at 21 k-points) to 12 s (bands at 78 k-points) on 4 vCPUs (AMD EPYC), summing to 29 s.", "r²SCAN+SOC single point with band energies, 4 runs (6 atoms, 48 k-points): from 13 s (bands at 40 k-points) to 35 s (bands at 158 k-points) on 16 vCPUs, summing to 76 s.", "r²SCAN+SOC single point with band energies (6 atoms, 48 k-points, bands at 11 k-points): 19 s on 4 vCPUs (Intel Xeon).", "Gaussian-process model of a hybrid's correction to the bands, 3 runs: 2 s each on 4 vCPUs (Intel Xeon), summing to 6 s.", "HSE06+SOC single point with band energies, 2 runs (6 atoms, 32 k-points, light settings): 69 s (bands at 21 k-points) and 2.0 min (bands at 17 k-points) on 16 vCPUs (Intel Xeon).", "BoltzTraP2, band interpolation and Boltzmann transport (6 atoms, 11 bands, 340 irreducible k-points): 6 s on 4 vCPUs (Intel Xeon).", "BoltzTraP2, band interpolation and search for valleys (6 atoms, 11 bands, 340 irreducible k-points): 3 s on 4 vCPUs (Intel Xeon).", "Together these used 76 vCPU-minutes."]}}